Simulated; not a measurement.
{"formula": "Nd2Te3", "space_group": "Pnma", "property": "refractive index and optical absorption", "method": {"name": "r²SCAN+rVV10 by independent particles, moved to HSE06's gap, without excitons, local fields, phonons or spin–orbit coupling", "program": "our DFT code"}, "notes": ["The remaining notes are on the crystal's structure and ground state.", "Nd is calculated as trivalent, with its 4f electrons held in the core, so their moment and levels are left out. Its PAW file is pslibrary's, regenerated with an added f projector that was set by agreement with VASP.", "Without spin–orbit coupling, a narrow gap in r²SCAN+rVV10 of a compound of Sb, Te, Hg or Tl can be too wide as well as too narrow."], "caution": "Some of these results are doubtful; see the notes after them.", "values": {"refractive_index_at_589_nm": null, "onset_of_direct_absorption_at_1_per_μm_eV": null}, "structure": {"cell": {"a": 12.294, "b": 4.411, "c": 11.982}, "sites": [["Nd", "4c", 0.0166, 0.25, 0.1874], ["Nd", "4c", 0.1961, 0.25, 0.4985], ["Te", "4c", 0.1193, 0.25, 0.9428], ["Te", "4c", 0.2748, 0.25, 0.1982], ["Te", "4c", 0.4569, 0.25, 0.8764]], "relaxed_in": "r²SCAN+rVV10", "starting_structure": "a measured one from the Crystallography Open Database"}, "ground_state": {"method": "r²SCAN+rVV10", "program": "our DFT code", "energy_above_hull_meV_per_atom": 0, "magnetic_order_without_4f_moments": "none"}, "notes_on_the_results": {"notes": ["The unshifted direct gap is under 0.15 eV. The dipoles grow as one over that gap, and a shift doesn't shrink them, so the absorption near the edge can be far too high. So none of the figures in these notes is given as a value.", "Optical spectrum by independent particles, in our DFT code with r²SCAN+rVV10, without excitons, local fields, phonons or spin–orbit coupling. Every transition is moved up by 0.23 eV, which makes the least direct gap 0.37 eV, as in HSE06. That is also its band gap.", "The transition across r²SCAN+rVV10's least direct gap, at Γ, is forbidden or nearly so: its Kane energy 2|p|²/m is under 0.01 eV. The first one at that point whose mean Kane energy is 1 eV or more lies 1.37 eV higher.", "Averaged over polarisations, absorption reaches 1 per μm (10⁴ cm⁻¹) at 1.10 eV, which is 0.72 eV above the band gap of 0.37 eV, and 10 per μm at 1.61 eV. At 589 nm (2.10 eV) it is 13 per μm. Direct absorption that is under 1 per μm, but can still matter in a thick piece, begins at the least direct gap of 0.37 eV.", "Some polarisation reaches 1 per μm at 1.03 eV, and at 1.15 eV all of them do, a spread of 0.12 eV. By axis, it is first reached at 1.11 eV along a, 1.03 eV along b and 1.15 eV along c.", "Up to 7 eV, the mean ε₂ has peaks of 4.9 at 1.8 eV and 14 at 4.2 eV.", "With the ions held, the mean permittivity is 11.04 in the static limit, for a long-wave index of 3.32 and a birefringence of 0.062. At 589 nm the mean refractive index is 3.41 (3.34 along a, 3.39 along b and 3.51 along c), with a birefringence of 0.174. That photon's energy lies above the direct gap, so the index there is the real part of a complex one, and can change fast with the wavelength. The mean index rises by 0.2670 from 656 to 486 nm, for an Abbe number of 9.0, which doesn't count, since the crystal absorbs at or near those wavelengths.", "Sunlight (AM1.5G) offers 67.3 mA/cm² above the band gap of 0.37 eV, of which a film 500 nm thick on a mirror, with no reflection at its front, absorbs 47.9. With only the radiative loss of a perfect absorber with that gap, the film's efficiency would be 5.6%.", "The shift exceeds the gap that it corrects, so the strength of the absorption near the edge is uncertain. If p, d or f levels of Te form a band edge, spin–orbit coupling mixes them, which can brighten a weak or forbidden transition, though not one that parity forbids, and can shrink the spread between polarisations. The 4f electrons of Nd are held in the core, so every transition from or to them is missing.", "The remaining notes are on the crystal's structure and ground state.", "Learned potentials relaxed some other structures of this formula and put them higher, and DFT didn't calculate them, so one may still be lower.", "A further run in VASP shows that spin–orbit coupling may open, close or invert a gap in the ground state."], "on_the_method": {"known_error": "Our tests don't cover a spectrum that fails its checks."}}, "run_times": {"this_property": ["Our DFT code, HSE06 single point with band energies, 3 runs (20 atoms, 20 k-points): from 3.1 min (bands at 2 k-points) to 7.1 min (bands at 5 k-points) on 32 vCPUs (AMD EPYC), summing to 15 min.", "Our DFT code, r²SCAN+rVV10 single point with independent-particle optics, 2 runs (20 atoms, 48 k-points): 26 s (1 k-point for the optics, 67 empty bands) and 8.3 min (152 empty bands) on 16 vCPUs (AMD EPYC).", "Together these used 10 vCPU-hours."]}}